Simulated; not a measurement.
{"formula": "Zr2TiTe6", "space_group": "C2/m", "property": "relaxed structure and formation energy", "method": {"name": "r²SCAN+rVV10", "program": "dft", "known_error": "On layered crystals in our tests, it missed measured formation enthalpies by 0.08 eV per atom and volumes by 1.9% on average. Its competing phases and elements may have used any of our builds. Put on one zero, their energies agreed within 0.13 meV per atom in nine of ten, but about one magnetic run in fifty ended in another state."}, "notes": ["A learned potential took the relaxation's first steps, and DFT finished it. No distortion of lower symmetry was looked for, except any that an order of spins or orbitals brings, so the crystal may be unstable against one.", "The values with spin–orbit coupling rest on a further run, with no atom moved. All the others leave it out.", "The hull is built from a list of measured and predicted phases of these elements, in the same method. Most of those were relaxed by a learned potential and then loosely by DFT, which in a few left the potential's cell as it was.", "In our tests the cohesive energies of 22 transition metals missed by 0.4 eV per atom on average, and a compound carries its elements' errors in proportion.", "The states at the Fermi level are averaged over about 0.1 eV.", "A label such as Te1 counts that element's sites, in the structure's order.", "The formation energy is relative to ω-Zr (lower in r²SCAN+rVV10 than its usual form), ω-Ti (lower in r²SCAN+rVV10 than its usual form) and trigonal Te.", "Our list of phases has no other structure of this formula, so none was compared."], "values": {"formation_energy_eV_per_atom": -0.969, "energy_above_hull_meV_per_atom": 12, "cohesive_energy_eV_per_atom": 4.51, "band_gap_eV": 0.0, "states_at_fermi_level_per_eV_per_atom": 0.29, "unenhanced_sommerfeld_coefficient_mJ_per_K2_per_mol_of_atoms": 0.69, "density_g_per_cm3": 6.18, "volume_Å3_per_atom": 29.74, "magnetic_order": "none", "formation_energy_with_spin_orbit_eV_per_atom": -0.965, "band_gap_with_spin_orbit_eV": 0.0, "states_at_fermi_level_with_spin_orbit_per_eV_per_atom": 0.35, "dimensions_of_bonding": 2, "is_polar": false, "nearest_neighbours_Å": {"Ti–Te": 2.8, "Zr–Te": 2.88}, "neighbours": {"Zr": "6 Te (1 at 2.88, 4 at 2.89 and 1 at 2.91 Å) [ZrTe₆ octahedron, angles 85 to 95°]", "Ti": "6 Te at 2.80 Å [TiTe₆ octahedron, angles 85 to 95°]", "Te1": "1 Ti at 2.80 Å and 2 Zr at 2.89 Å", "Te2": "3 Zr (2 at 2.89 and 1 at 2.91 Å)", "Te3": "2 Ti at 2.80 Å and 1 Zr at 2.88 Å"}, "shortest_distances_of_other_pairs_Å": {"Zr–Ti": 3.9, "Zr–Zr": 3.92, "Ti–Ti": 3.92}, "lowest_mixture_of_other_formulas": [{"formula": "ZrTe2", "space_group": "P-3m1", "share_of_atoms": 0.667, "formation_energy_eV_per_atom": -1.057, "structure_is_from": "the Materials Project"}, {"formula": "TiTe2", "space_group": "P-3m1", "share_of_atoms": 0.333, "formation_energy_eV_per_atom": -0.83, "structure_is_from": "the Materials Project"}], "energy_above_that_mixture_meV_per_atom": 12}, "structure": {"cell": {"a": 15.026, "b": 3.92, "c": 9.538, "beta": 107.63}, "sites": [["Zr", "4i", 0.3342, 0, 0.6692], ["Ti", "2a", 0, 0, 0], ["Te", "4i", 0.0203, 0, 0.3015], ["Te", "4i", 0.3116, 0, 0.3554], ["Te", "4i", 0.3638, 0, 0.9816]], "relaxed_in": "r²SCAN+rVV10", "before_relaxation": {"source": "a calculated one from the Alexandria database", "space_group": "C2/m", "cell": {"a": 15.464, "b": 3.895, "c": 9.656, "beta": 109.55}, "sites": [["Zr", "4i", 0.3342, 0, 0.6688], ["Ti", "2a", 0, 0, 0], ["Te", "4i", 0.0213, 0, 0.3005], ["Te", "4i", 0.3101, 0, 0.3554], ["Te", "4i", 0.3655, 0, 0.9813]]}}, "notes_on_the_results": {"notes": ["Through its 6 Te, Zr shares edges with 4 Zr and 2 Ti. Through its 6 Te, Ti shares edges with 4 Zr and 2 Ti.", "The strongest bonds, judged by their lengths, form layers, and the shortest contact between those is Te–Te at 3.86 Å.", "The relaxed crystal is itself among the listed phases, one from Alexandria.", "No lower state came from starting with parallel or opposed spins. The first, coarse run had moments, which died in the relaxation.", "It has no gap, as the valence and conduction bands overlap, by at least 0.46 eV.", "With spin–orbit coupling it has no gap, as the valence and conduction bands overlap by at least 0.38 eV. Without it there is none, as they overlap by at least 0.46 eV. The two overlaps come from different k-points, so a change in them needn't all be the coupling's."]}, "run_times": {"relaxation_and_ground_state": ["The learned potential PET-MAD, first guess at the structure, which DFT may not use (9 atoms): 17 s on 4 vCPUs (AMD EPYC).", "r²SCAN+rVV10 single point, 5 runs (9 atoms): from 11 s (144 k-points, light settings) to 15 s (150 k-points, light settings) on 4 vCPUs (AMD EPYC), summing to 67 s.", "r²SCAN+rVV10 single point, 7 runs (spin-polarised, light settings): from 8 s (9 atoms, 120 k-points) to 26 s (18 atoms, 72 k-points) on 16 vCPUs (AMD EPYC), summing to 2.0 min.", "r²SCAN+rVV10 relaxation, 3 runs (9 atoms): from 22 s (400 k-points, 4 steps) to 33 s (144 k-points, spin-polarised, 8 steps) on 16 vCPUs (AMD EPYC), summing to 87 s.", "r²SCAN+rVV10 single point with band energies, 3 runs (9 atoms, 180 k-points): from 9 s (bands at 20 k-points) to 17 s (bands at 277 k-points) on 16 vCPUs (AMD EPYC), summing to 37 s.", "r²SCAN+rVV10 single point with density of states (9 atoms, 60 k-points, 480-point k-mesh for the density of states): 11 s on 16 vCPUs (AMD EPYC).", "r²SCAN+rVV10+SOC single point with density of states (9 atoms, 60 k-points, 480-point k-mesh for the density of states): 31 s on 16 vCPUs (AMD EPYC).", "r²SCAN+rVV10+SOC single point with band energies (9 atoms, 60 k-points, bands at 12 k-points): 13 s on 16 vCPUs (AMD EPYC).", "Together these used 86 vCPU-minutes."]}}